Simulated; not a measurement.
{"formula": "Ca2SnSbO6", "space_group": "P2_1/m", "property": "optical response and colour of a metal", "method": {"name": "r²SCAN", "program": "dft", "known_error": "In our tests on 21 metals, its reflectance near 633 nm missed the measured one by 4 percentage points in the median, but by 19 to 28 in copper, TiN and AuAl₂, and in an earlier test by 38 in VN."}, "notes": ["The spectrum is that of independent particles, without local fields or spin–orbit coupling. The free electrons' damping isn't calculated, but taken as 0.1 eV. The transitions between bands are smeared by 0.1 eV, and their lifetimes, which would smooth peaks and dips, are left out.", "A reflectance is a flat surface's at normal incidence, and the colour is that of its mirror reflection in daylight. They and ε are means over polarisations. The film is free-standing and has that mean ε, and the sunlight is AM1.5G. The sphere is far smaller than the wavelength, and a value for a range is a mean over photon energy. The dip is the lowest clear local minimum from 390 to 750 nm, and its place is only rough.", "The lowest plasmon is taken as the first energy at which ε₁ rises through zero with an ε₂ under 2, or under 5 if that zero is sharp. The strongest peak of energy loss can lie far higher."], "caution": "The crystal's structure or ground state is in some doubt; see the notes after the results.", "values": {"unscreened_plasma_energy_of_free_electrons_eV": 2.31, "least_unscreened_plasma_energy_over_polarisations_eV": 1.26, "polarisation_of_plasmon_and_onset": "in the direction in which the crystal conducts best", "lowest_plasmon_eV": 1.65, "interband_onset_eV": 3.92, "width_of_clear_window_above_plasmon_eV": 2.27, "reflectance_percent": {"450 nm": 7, "550 nm": 13, "633 nm": 23, "650 nm": 23}, "permittivity_at_633_nm": {"ε1": 2.6, "ε2": 5.7}, "dip_in_reflectance": {"wavelength_nm": 470, "reflectance_percent": 6}, "interband_ε2": {"0.5 eV": 0.01, "0.75 eV": 0.02, "1 eV": 0.02, "1.25 eV": 0.02, "1.5 eV": 0.02, "2 eV": 5.0, "3 eV": 0.39, "5 eV": 1.6}, "colour_CIELAB": {"L*": 45, "a*": 14, "b*": 22, "C*": 26}, "sunlight_absorbed_by_an_opaque_piece_percent": 74, "daylight_through_a_10_nm_film_percent": 78, "width_of_hyperbolic_range_eV": 1.02, "absorption_of_a_small_sphere_in_water_um2_per_um3": {"400 to 700 nm": 9.0, "700 to 1350 nm": 12}, "mean_interband_ε2_from_800_to_2500_nm": 0.02}, "structure": {"cell": {"a": 5.56, "b": 8.008, "c": 5.771, "beta": 90.08}, "sites": [["Ca", "2e", 0.0153, 0.25, 0.4418], ["Ca", "2e", 0.4836, 0.25, 0.9465], ["Sn", "2a", 0, 0, 0], ["Sb", "2d", 0.5, 0, 0.5], ["O", "2e", 0.6002, 0.25, 0.5369], ["O", "2e", 0.8898, 0.25, 0.0427], ["O", "4f", 0.1943, 0.0573, 0.7022], ["O", "4f", 0.3008, 0.0572, 0.1986]], "relaxed_in": "r²SCAN", "starting_structure": "a calculated one from the Materials Project"}, "ground_state": {"method": "r²SCAN", "program": "dft", "energy_above_hull_meV_per_atom": 112, "magnetic_order": "none"}, "notes_on_the_results": {"notes": ["The free electrons' plasma energy is 2.31 eV (3.4 along b, 1.7 along c and 1.3 along a). The plasmon is given for light polarised in the direction in which the crystal conducts best. With the transitions between bands, the lowest plasmon lies at 1.65 eV, where that polarisation's ε₁ rises through zero and ε₂, with the free electrons' part, is 0.26.", "Up to 8 eV, the mean ε₂ of the transitions between bands has local peaks of 6.0 at 1.9 eV and 2.0 at 4.4 eV. For light polarised in the direction in which the crystal conducts best, the ε₂ of the transitions between bands first reaches 1 at 3.92 eV. It stays under 1 from the plasmon up to 3.92 eV, which is a clear window of 2.27 eV.", "At 633 nm, by axis, ε is 1.3 + 0.19i along b, 2.6 + 7.8i along c and 3.9 + 9.0i along a. Depending on the polarisation, the reflectance runs from 1 to 35%, a contrast of 34 points.", "Between 0.5 and 5 eV, a small sphere of it in water absorbs with its most prominent peak at 1.22 eV, where its cross-section for each volume is 70 μm² per μm³ and ε is −3.5 + 0.63i for the polarisation that absorbs most. The sphere's plasmon needs ε₁ near −3.5 and a small ε₂.", "From 0.57 eV to 1.59 eV the crystal is hyperbolic: ε₁ is negative for one polarisation and positive for another, and in both larger in size than ε₂. The loss matters least at 0.96 eV, where ε is −8.2 + 1.3i along b and 4.3 + 0.22i along a. Its lower end is set by the positive ε₁, and just beyond it ε is 0.76 + 0.91i along a. Its upper end is set by the negative ε₁, and just beyond it ε is −0.26 + 0.28i along b.", "The remaining notes are on the crystal's structure and ground state.", "By the formula's charges, its Sb has a partly filled s shell, so in the real crystal those ions may split into two valences and open a gap. In our tests BaBiO₃, SrBiO₃ and BiO₂ were metals with one Bi site, but had gaps in lower forms with two."]}, "run_times": {"this_property": ["r²SCAN single point with independent-particle optics (20 atoms, 240 k-points, 120-point k-mesh for the optics, 187 bands, k·p interpolation between the k-points): 38 s on 16 vCPUs (AMD EPYC)."]}}